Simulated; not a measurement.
{"formula": "YRuZn", "space_group": "Imma", "property": "orbital make-up of the electronic states", "method": {"name": "r²SCAN, with Löwdin's projections of the states", "program": "our DFT code", "known_error": "In our tests on 61 crystals, our DFT code and VASP agreed within 0.05 eV on a centre and 1 point on a share nine times in ten, but another choice of orbitals often changes a share by 10 to 60% of itself, and typically moves a centre by 0.1 eV, or by 0.3 for an early metal's d and 0.7 for a metal's p."}, "notes": ["Our DFT code projects the states on free atoms' orbitals, made orthogonal by Löwdin's method, and our own script averages over energy, so counts and shares are approximate.", "A shell's centre is the mean energy of the middle 80% of its filled states, over all its element's atoms, and its marks are the means around their 10% and 90% points. Its count includes its share of the bonds, so a formally empty shell has one too.", "In our tests against measurement (in arXiv:1505.05245 and arXiv:2007.11150), r²SCAN put the d states of Zn and Cd 1.6 to 3.2 eV too high.", "Energies are from the Fermi level, and states are counted down to −12 eV, or −17 for Y 4d and Zn 3d. A shell may have gaps between its marks, so its centre is a mean and needn't be a level. Weight in a distant band can pull a mark far out, and the centre too.", "Densities of states are of both spins, and are converged to about 5%, except beside narrow peaks and in dips. Those at the Fermi level are averaged over about 0.1 eV, so beside a steep edge they take in its tail.", "The rest of the states lies in shells that aren't named, such as most elements' outer s, or in no orbital, as between the atoms. Most metals' empty p shells aren't projected on, so their neighbours' counts and shares take in part of that weight.", "The d shell of Y is wide enough to take in part of the neighbours' states, so its weight in the filled states and at the Fermi level can be too high.", "The remaining notes are on the crystal's structure and ground state.", "r²SCAN can give a metal moments that are too large, or that the real one lacks, and can choose the wrong order."], "caution": "The crystal's structure or ground state is in some doubt; see the notes after the results.", "structure": {"cell": {"a": 5.246, "b": 5.441, "c": 7.514}, "sites": [["Y", "4e", 0, 0.25, 0.6315], ["Ru", "4a", 0, 0, 0], ["Zn", "4c", 0.25, 0.25, 0.25]], "relaxed_in": "r²SCAN", "starting_structure": "a calculated one from the Alexandria database"}, "values": {"filled_shells": {"Y 4d": {"electrons_per_atom": 2.2, "centre_eV": -2.2, "lower_mark_eV": -5.1, "upper_mark_eV": -0.4}, "Ru 4d": {"electrons_per_atom": 7.6, "centre_eV": -2.1, "lower_mark_eV": -3.7, "upper_mark_eV": -0.7}, "Zn 3d": {"electrons_per_atom": 9.9, "centre_eV": -7.29, "lower_mark_eV": -7.6, "upper_mark_eV": -7.0}}, "states_at_the_fermi_level_per_eV_per_atom": 0.62, "mean_states_per_eV_per_atom_in_ranges_from_the_fermi_level": {"−1.5 to 0 eV": 0.75, "−0.3 to 0 eV": 0.74, "0 to 0.3 eV": 0.64, "0 to 1.5 eV": 0.72}, "shares_at_the_fermi_level_percent": {"Y 4d": 37, "Ru 4d": 37, "Zn 3d": 1, "the rest": 25}, "states_at_the_fermi_level_per_eV_per_atom_of_its_element": {"Y 4d": 0.69, "Ru 4d": 0.69, "Zn 3d": 0.018}}, "ground_state": {"method": "r²SCAN", "program": "our DFT code", "energy_above_hull_meV_per_atom": 2, "magnetic_order": "ferromagnetic"}, "notes_on_the_results": {"notes": ["Within 1.5 eV of the Fermi level the density of states, per eV and atom and averaged over about 0.1 eV, is highest (1.25) at the lower end of that range. Within 1.5 eV of the Fermi level it is lowest (0.61) at −0.55 eV.", "The remaining notes are on the crystal's structure and ground state.", "The ground state leaves out spin–orbit coupling, which is strong on Ru, and can change or remove the moments, and with them the order and any gap."]}, "run_times": {"this_property": ["Our DFT code, r²SCAN single point with density of states (6 atoms, 8×8×8 k-mesh, 15×15×15 k-mesh for the density of states, spin-polarised): 31 s on 16 vCPUs (AMD EPYC)."]}}